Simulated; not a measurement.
{"formula": "ErNi4As2", "space_group": "P4_2/mnm", "property": "phonon-limited electrical resistivity", "method": {"name": "Harmonic phonons and their coupling to the electrons by linear response in r²SCAN, without spin–orbit coupling, and then the Boltzmann equation, whose result our own script scales to the converged plasma energy", "program": "our DFT code", "known_error": "In our tests it gave 0.35 to 1.6 times the measured resistivities of 37 compounds, and typically 0.85 times, but no crystal in those tests has 4f moments."}, "notes": ["The mesh of phonons stands for a supercell 13 Å wide. The electrons' smearing of 0.4 eV, with which the phonons were calculated, can hide a weak charge-density wave. For the sums over the Fermi surface, the phonons and their coupling were interpolated onto a much denser mesh.", "The resistivity that is given without an axis is the inverse of the conductivity's mean over directions, the mean free path is a mean too, and the plasma energy a root mean square.", "Spin fluctuations are left out, and if they are strong here they would add to the resistivity. The 4f moments of Er, which would scatter the carriers too, are left out.", "In our tests on 20 superconductors, λ in r²SCAN was typically 1.5 times the value inferred from experiment.", "The remaining notes are on the crystal's structure and ground state.", "Er is calculated as trivalent, with its 4f electrons held in the core, so their moment and levels are left out. Its PAW file is pslibrary's, regenerated with an added f projector that was set by agreement with VASP."], "caution": "Some of these results are doubtful; see the notes after them.", "structure": {"cell": {"a": 7.169, "c": 3.726}, "sites": [["Er", "2a", 0, 0, 0], ["Ni", "8i", 0.1544, 0.5879, 0], ["As", "4f", 0.2819, 0.2819, 0]], "relaxed_in": "r²SCAN", "starting_structure": "a measured one from the Crystallography Open Database"}, "values": {"resistivity_300K_microohm_cm": 38, "resistivity_by_axis_300K_microohm_cm": {"a": 55, "c": 24}, "resistivity_rise_300K_percent_per_K": 0.36, "resistivity_77K_microohm_cm": 5.8, "resistivity_of_8nm_wire_along_best_of_three_axes_300K_microohm_cm": 33, "current_weighted_mean_free_path_300K_nm": 5.0, "drude_lifetime_300K_fs": 15, "electronic_thermal_conductivity_by_wiedemann_franz_300K_W_per_m_K": 19, "plasma_energy_eV": 2.9, "plasma_energy_by_axis_eV": {"a": 2.4, "c": 3.7}, "root_mean_square_fermi_speed_1e6_m_per_s": 0.27, "states_of_both_spins_at_fermi_level_per_eV_per_atom": 0.59, "electron_phonon_coupling_lambda": 0.25, "transport_electron_phonon_coupling": 0.27, "phonon_energy_below_which_half_of_the_transport_coupling_lies_meV": 18, "phonon_energy_below_which_half_of_the_resistivity_at_77K_lies_meV": 15}, "ground_state": {"method": "r²SCAN", "program": "our DFT code", "energy_above_hull_meV_per_atom": 0, "magnetic_order_without_4f_moments": "none"}, "notes_on_the_results": {"notes": ["The density of states is averaged over much less than 0.1 eV, and a mean over that range differs from it.", "In μΩ cm, the resistivity is 1207 times the transport coupling, λ_tr, over the square of the plasma energy in eV, times 0.95 for how fully 300 K excites the phonons, and times 1.04 for the rest: the current favours the states that scatter least, and the bands change within kT of the Fermi level. The rise with temperature and the value at 77 K are by Ziman's formula, which at 77 K lay 10 to 80% above the full Boltzmann equation in our tests.", "The wire is a square one along c, the best of three directions at right angles, whose walls scatter every electron diffusely. Wires in other directions may differ: in our two tests on cubic metals, they gave up to 7% more in NiAl, and about twice as much in ReO₃.", "The mean free path isn't scaled to the converged plasma energy, and its convergence with the mesh for the Fermi surface wasn't checked. With an eighth of the points on the mesh for the Fermi surface, the resistivity comes out within 1%, and the wire's differs by under 1%. The full mesh's density of states is within 3% of the converged one. The phonons' own mesh wasn't refined. At q = (0.5, 0, 0) and q = (0.5, 0, 0.5) in the reciprocal axes of the cell that is given, where a distortion would double the primitive cell, the phonons are merely interpolated, so an instability there could be missed."]}, "run_times": {"this_property": ["Our DFT code, r²SCAN single point, 2 runs (14 atoms): 10 s (48 k-points) and 2.1 min (448 k-points) on 4 vCPUs.", "Our DFT code, r²SCAN relaxation (14 atoms, 192 k-points, 2 steps): 19 s on 4 vCPUs (Intel Xeon 6975P-C).", "Our DFT code, r²SCAN DFPT electron–phonon coupling with its ground state, Boltzmann resistivity and Eliashberg equations (14 atoms, 216 k-points, 8-point q-mesh, 4,096-point fine k- and q-mesh): 79 min on 60 vCPUs (Intel Xeon).", "Together these used 79 vCPU-hours."]}}